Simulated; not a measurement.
{"formula": "Nb2Ni3Ga", "space_group": "P6_3/mmc", "property": "relaxed structure and formation energy", "method": {"name": "r²SCAN", "program": "dft", "known_error": "On magnetic metals in our tests, it missed measured formation enthalpies by 0.08 eV per atom and volumes by 2% on average. Its competing phases and elements may have used any of our builds. Put on one zero, their energies agreed within 0.13 meV per atom in nine of ten, but about one magnetic run in fifty ended in another state."}, "notes": ["A learned potential took the relaxation's first steps, and DFT finished it. No distortion of lower symmetry was looked for, except any that an order of spins or orbitals brings, so the crystal may be unstable against one.", "The hull is built from a list of measured and predicted phases of these elements, in the same method. Most of those were relaxed by a learned potential and then loosely by DFT, which in a few left the potential's cell as it was.", "In our tests the cohesive energies of 22 transition metals missed by 0.4 eV per atom on average, and a compound carries its elements' errors in proportion.", "The states at the Fermi level are averaged over about 0.1 eV.", "The formation energy is relative to bcc Nb, ferromagnetic fcc Ni and α-Ga.", "Our list of phases has no other structure of this formula, so none was compared.", "The relaxed crystal is itself among the listed phases, one from the Materials Project.", "r²SCAN can give a metal moments that are too large, or that the real one lacks, and can choose the wrong order."], "structure": {"cell": {"a": 4.881, "c": 7.752}, "sites": [["Nb", "4f", "1/3", "2/3", 0.0645], ["Ni", "6h", 0.8291, 0.6582, 0.25], ["Ga", "2a", 0, 0, 0]], "relaxed_in": "r²SCAN", "before_relaxation": {"source": "a calculated one from the Materials Project", "space_group": "P6_3/mmc", "cell": {"a": 4.922, "c": 7.778}, "sites": [["Nb", "4f", "1/3", "2/3", 0.0597], ["Ni", "6h", 0.8281, 0.6562, 0.25], ["Ga", "2a", 0, 0, 0]]}}, "values": {"formation_energy_eV_per_atom": -0.334, "energy_above_hull_meV_per_atom": 23, "cohesive_energy_eV_per_atom": 5.28, "band_gap_eV": 0.0, "states_at_fermi_level_per_eV_per_atom": 0.9, "unenhanced_sommerfeld_coefficient_mJ_per_K2_per_mol_of_atoms": 2.13, "density_g_per_cm3": 8.96, "volume_Å3_per_atom": 13.33, "magnetic_order": "ferromagnetic", "kind_of_order_is_decided_in_this_method": true, "net_moment_μB_per_formula_unit": 2.61, "dimensions_of_bonding": 3, "is_polar": false, "nearest_neighbours_Å": {"Ni–Ni": 2.38, "Ni–Ga": 2.42, "Nb–Ni": 2.8}, "neighbours": {"Nb": "9 Ni (3 at 2.80 and 6 at 2.83 Å), 3 Ga at 2.86 Å and 4 Nb (1 at 2.88 and 3 at 2.99 Å)", "Ni": "4 Ni (2 at 2.38 and 2 at 2.50 Å), 2 Ga at 2.42 Å and 6 Nb (2 at 2.80 and 4 at 2.83 Å) [icosahedron]", "Ga": "6 Ni at 2.42 Å and 6 Nb at 2.86 Å [icosahedron]"}, "shortest_distances_of_other_pairs_Å": {"Ga–Ga": 3.88}, "lowest_mixture_of_other_formulas": [{"formula": "NbNi3", "space_group": "Pmmn", "share_of_atoms": 0.533, "formation_energy_eV_per_atom": -0.281, "structure_is_from": "the Materials Project"}, {"formula": "NbNiGa", "space_group": "F-43m", "share_of_atoms": 0.3, "formation_energy_eV_per_atom": -0.438, "structure_is_from": "Alexandria"}, {"formula": "Nb3Ga2", "space_group": "P4/mbm", "share_of_atoms": 0.167, "formation_energy_eV_per_atom": -0.449, "structure_is_from": "the Materials Project"}], "energy_above_that_mixture_meV_per_atom": 23}, "run_times": {"relaxation_and_ground_state": ["The learned potential PET-OMat, first guess at the structure, which DFT may not use (12 atoms): 16 s on 4 vCPUs (AMD EPYC).", "r²SCAN single point (12 atoms, 75 k-points, spin-polarised): 29 s on 4 vCPUs (Intel Xeon).", "r²SCAN relaxation (12 atoms, 320 k-points, spin-polarised, 6 steps): 20 s on 16 vCPUs (AMD EPYC).", "r²SCAN single point, 5 runs (12 atoms, 320 k-points, light settings): from 11 s to 34 s (spin-polarised) on 4 vCPUs (AMD EPYC), summing to 1.9 min.", "r²SCAN single point, 3 runs (12 atoms, 320 k-points, spin-polarised, light settings): 10 to 37 s each on 16 vCPUs (AMD EPYC), summing to 65 s.", "r²SCAN single point, 4 runs (spin-polarised): from 23 s (12 atoms, 320 k-points, light settings) to 72 s (24 atoms, 160 k-points, light settings) on 4 vCPUs (Intel Xeon), summing to 3.1 min.", "r²SCAN relaxation, 3 runs (12 atoms, spin-polarised): from 25 s (320 k-points, 5 steps) to 50 s (320 k-points, 4 steps) on 16 vCPUs (AMD EPYC), summing to 1.8 min.", "r²SCAN single point with band energies (12 atoms, 700 k-points, bands at 138 k-points, spin-polarised): 25 s on 16 vCPUs (AMD EPYC).", "Together these used 80 vCPU-minutes."]}}